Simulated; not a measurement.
{"formula": "La4BiTe2S", "space_group": "P2/m", "property": "orbital make-up of the electronic states", "method": {"name": "r²SCAN+rVV10, with Löwdin's projections of the states", "program": "our DFT code", "known_error": "In our tests on 61 crystals, our DFT code and VASP agreed within 0.05 eV on a centre and 1 point on a share nine times in ten, but another choice of orbitals often changes a share by 10 to 60% of itself, and typically moves a centre by 0.1 eV, or by 0.3 for an early metal's d and 0.7 for a metal's p."}, "notes": ["Our DFT code projects the states on free atoms' orbitals, made orthogonal by Löwdin's method, and our own script averages over energy, so counts and shares are approximate.", "A shell's centre is the mean energy of the middle 80% of its filled states, over all its element's atoms, and its marks are the means around their 10% and 90% points. Its count includes its share of the bonds, so a formally empty shell has one too.", "Energies are from the Fermi level, and states are counted down to −12 eV, or −17 for La 5d, Bi 6s, Bi 6p, Te 5s, Te 5p and S 3p. A shell may have gaps between its marks, so its centre is a mean and needn't be a level. Weight in a distant band can pull a mark far out, and the centre too.", "Densities of states are of both spins, and are converged to about 5%, except beside narrow peaks and in dips. Those at the Fermi level are averaged over about 0.1 eV, so beside a steep edge they take in its tail.", "The rest of the states lies in shells that aren't named, such as most elements' outer s, or in no orbital, as between the atoms. Most metals' empty p shells aren't projected on, so their neighbours' counts and shares take in part of that weight.", "The d shell of La is wide enough to take in part of the neighbours' states, so its weight in the filled states and at the Fermi level can be too high.", "The f shell of La is empty in the free atom, so its count is mixed in from other states, and its weight in the filled states and at the Fermi level depends much on the projection.", "These states are calculated without spin–orbit coupling, which would split Bi 6p and Te 5p."], "structure": {"cell": {"a": 7.805, "b": 4.465, "c": 7.845, "beta": 108.99}, "sites": [["La", "2m", 0.2772, 0, 0.7767], ["La", "2n", 0.2654, 0.5, 0.2359], ["Bi", "1a", 0, 0, 0], ["Te", "1f", 0, 0.5, 0.5], ["Te", "1g", 0.5, 0, 0.5], ["S", "1e", 0.5, 0.5, 0]], "relaxed_in": "r²SCAN+rVV10", "starting_structure": "a calculated one from the Alexandria database"}, "values": {"filled_shells": {"La 5d": {"electrons_per_atom": 2.1, "centre_eV": null, "lower_mark_eV": null, "upper_mark_eV": -0.3}, "La 4f": {"electrons_per_atom": 0.2, "centre_eV": -2.04, "lower_mark_eV": -4.5, "upper_mark_eV": -0.2}, "Bi 6s": {"electrons_per_atom": 1.5, "centre_eV": -10.93, "lower_mark_eV": -11.0, "upper_mark_eV": -10.8}, "Bi 6p": {"electrons_per_atom": 3.6, "centre_eV": -2.4, "lower_mark_eV": -3.5, "upper_mark_eV": -1.8}, "Te 5s": {"electrons_per_atom": 1.6, "centre_eV": -12.0, "lower_mark_eV": -12.3, "upper_mark_eV": -11.7}, "Te 5p": {"electrons_per_atom": 4.4, "centre_eV": -3.75, "lower_mark_eV": -4.6, "upper_mark_eV": -2.7}, "S 3p": {"electrons_per_atom": 4.5, "centre_eV": -4.63, "lower_mark_eV": -5.0, "upper_mark_eV": -3.8}}, "states_at_the_fermi_level_per_eV_per_atom": 0.5, "mean_states_per_eV_per_atom_in_ranges_from_the_fermi_level": {"−1.5 to 0 eV": 0.25, "−0.3 to 0 eV": 0.44, "0 to 0.3 eV": 0.5, "0 to 1.5 eV": 1.62}, "shares_at_the_fermi_level_percent": {"La 5d": 72, "La 4f": 15, "Te 5p": 4, "Bi 6p": 2, "S 3p": 1, "the rest": 5}, "states_at_the_fermi_level_per_eV_per_atom_of_its_element": {"La 5d": 0.72, "La 4f": 0.15, "Bi 6s": 0.003, "Bi 6p": 0.096, "Te 5s": 0.003, "Te 5p": 0.074, "S 3p": 0.034}}, "ground_state": {"method": "r²SCAN+rVV10", "program": "our DFT code", "energy_above_hull_meV_per_atom": 48, "magnetic_order": "none"}, "notes_on_the_results": {"notes": ["Part of La 5d lies far down, among the s bands, which pull its lower mark down to −8.2 eV, and can pull its centre too, which comes out at −2.87 eV, so neither is given as a value.", "Within 1.5 eV of the Fermi level the density of states, per eV and atom and averaged over about 0.1 eV, is highest (8.40) at the upper end of that range. Within 1.5 eV of the Fermi level it is lowest (0.015) at −1.35 eV."]}, "run_times": {"this_property": ["Our DFT code, r²SCAN+rVV10 single point with density of states (8 atoms, 200 k-points, 1,215-point k-mesh for the density of states): 44 s on 16 vCPUs (AMD EPYC)."]}}